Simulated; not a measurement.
{"formula": "GaAl3O6", "space_group": "R-3", "property": "point defect", "of": {"defect": "Mg on Al's site", "site": ["Al", "6c", 0, 0, 0.4272]}, "method": {"name": "HSE06 supercell at one k-point, with the atoms held where r²SCAN left them after a search in PBEsol, and corrected for its size", "program": "VASP 6.6.1, with our DFT code for the band gap and the permittivities, and pydefect 0.10.1 for the correction", "known_error": "Only two deep acceptors' levels were checked, which were 0.06 and 0.13 eV deeper than measured; it binds localised holes less deeply than our study in r²SCAN, by up to 2 eV in the widest gaps."}, "notes": ["Only the nearest neighbours are listed, so longer bonds may be left out.", "The remaining notes are on the crystal's structure and ground state.", "The gap in r²SCAN is typically 20 to 30% too narrow, by our tests."], "caution": "Some of these results are doubtful; see the notes after them.", "values": {"host_band_gap_eV": 6.88, "stable_charges": [0, -1], "further_charges_may_be_stable": true, "transition_levels": [{"charges": "0/-1", "above_valence_band_eV": 0.81, "below_conduction_band_eV": 6.08}]}, "structure": {"cell": {"a": 4.816, "c": 26.233}, "sites": [["Ga", "6c", 0, 0, 0.0722], ["Al", "6c", 0, 0, 0.1751], ["Al", "6c", 0, 0, 0.3246], ["Al", "6c", 0, 0, 0.4272], ["O", "18f", 0.0011, 0.3114, 0.1259], ["O", "18f", 0.0115, 0.7051, 0.3746]], "relaxed_in": "r²SCAN", "starting_structure": "an ordered model of a disordered alloy, made by putting other elements into a structure from the Materials Project or the Crystallography Open Database and relaxing it with the learned potential PET-OMat"}, "ground_state": {"method": "r²SCAN", "program": "our DFT code", "energy_above_hull_meV_per_atom": 13, "magnetic_order": "none"}, "notes_on_the_results": {"notes": ["Charges from +1 to −1 were calculated, in a supercell of 80 atoms whose images lie 9.6 Å apart. There, at one mean-value k-point, away from Γ, VASP relaxed eight defect structures with PBEsol, and then, with r²SCAN, the best at each charge that the defect held. A relaxation stops, often at its first step in the second functional, once it is predicted to gain under 4 meV more in the first or 8 meV in the second, and that gain is counted. One that runs out of steps may have up to 50 meV left. The size correction (after Kumagai and Oba) uses a static permittivity of 10.0 to 12.8 by axis. Of three sites it is on the one that is lowest at a charge of −1, by 0.13 and 0.21 eV in PBEsol. Its other charges were started only there, and on another site its levels may differ.", "VASP then ran HSE06 on two of the defect's structures and on the perfect cell, with the atoms held. Those are the states that were stable in r²SCAN or might become so, and the hybrid hasn't tested any other charge. The valence-band top is the perfect cell's highest level, moved by r²SCAN's step from its k-point to the true top, and the gap of 6.9 eV is HSE06's by our DFT code.", "As the Fermi level rises through the gap, the defect's charge goes from 0 to −1. (0/−1) lies 0.81 eV above the valence-band top and 6.08 eV below the conduction-band bottom. No positive state was found to be stable in the gap (but no starting structure put a second hole into the first one's distortion).", "Counting from the valence-band top, the study from r²SCAN's energies, in the same gap, has (0/−1) at 1.52 eV. That study's energy at a charge of 0 isn't plain r²SCAN's, whose self-interaction tends to spread a carrier. The trapped hole's energy is taken from its orbital, as calculated in the same structure without that carrier.", "At a charge of −1, it has 6 O at 1.95 to 2.11 Å, where Al had 6 O at 1.86 to 2.00 Å. At a charge of 0, with one unpaired electron and 68% of the atoms' spin on one O, it has 6 O at 1.95 to 2.09 Å, where Al had 6 O at 1.86 to 2.00 Å.", "With self-interaction taken out, the study in r²SCAN traps a hole 1.52 eV from the valence-band top, at a charge of 0. Methods can differ by half an eV or more on such a carrier, even on one structure.", "HSE06 often makes so wide a gap too narrow, by a few tenths of an eV or, in the widest, by over 2 eV, so levels may lie further from one edge or both than is given, and one just inside the true gap may be missed."]}, "run_times": {"this_property": ["Our DFT code, r²SCAN single point (20 atoms, 50 k-points): 4 s on 4 vCPUs (AMD EPYC 9R45).", "Our DFT code, HSE06 single point with band energies (20 atoms, 32 k-points, bands at 1 k-point): 32 s on 16 vCPUs (AMD EPYC).", "Our DFT code, r²SCAN single point with band energies (20 atoms, 108 k-points, bands at 4 k-points): 10 s on 4 vCPUs (AMD EPYC).", "Our DFT code, r²SCAN DFPT Γ-point phonons, permittivity and Born charges with their ground state (20 atoms, 50 k-points, 50-point k-mesh for the density and further k-points of its own for the field's response): 23 s on 16 vCPUs (AMD EPYC).", "pydefect, finite-size charge corrections, 16 runs: 2 to 3 s each on 4 vCPUs, summing to 34 s.", "Its runs, timed or not, include those on the perfect crystal, and the semilocal search for the defect's structures."]}}